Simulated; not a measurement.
{"formula": "CoSO4", "space_group": "Pmn2_1", "property": "refractive index and optical absorption", "method": {"name": "r²SCAN+U by independent particles, moved to HSE06's gap, without excitons, local fields, phonons or spin–orbit coupling", "program": "dft", "known_error": "We have no test on magnets, and in our tests on 54 other crystals with direct gaps over 1.2 eV, it missed the refractive index measured below the gap by 3% on average."}, "notes": ["In a magnet one shift for all transitions is crude, and those within an ion's own shell, which colour many such crystals, are missing.", "The onsets share the error of HSE06's gap. In our tests on 44 magnetic insulators of 3d metals, HSE06 missed the measured gap, mostly an edge of absorption, by 0.7 eV on average, and was usually too wide.", "The remaining notes are on the crystal's structure and ground state.", "In our tests on oxides, the gap in r²SCAN with a U missed measured ones by 0.5 eV on average, and was about as often too wide as too narrow.", "r²SCAN+U can choose the wrong magnetic order, or give one to a crystal that really has none."], "caution": "Some of these results are doubtful; see the notes after them.", "structure": {"cell": {"a": 5.904, "b": 4.708, "c": 4.676}, "sites": [["Co", "2a", 0, 0.0868, 0], ["S", "2a", 0, 0.6694, 0.4293], ["O", "2a", 0, 0.3736, 0.3403], ["O", "2a", 0, 0.6983, 0.74], ["O", "4b", 0.1989, 0.8238, 0.2995]], "relaxed_in": "r²SCAN+U (U = 2.3 eV on Co)", "starting_structure": "a calculated one from the Open Quantum Materials Database"}, "values": {"refractive_index_at_long_wavelengths": 1.74, "electronic_permittivity": 3.02, "refractive_index_at_589_nm": 1.76, "refractive_index_at_589_nm_by_polarisation": {"along a": 1.75, "along b": 1.76, "along c": 1.77}, "birefringence_at_long_wavelengths": 0.022, "birefringence_at_589_nm": 0.021, "abbe_number": 57, "onset_of_direct_absorption_at_1_per_μm_eV": 5.07, "onset_above_band_gap_eV": 0.36, "onset_of_direct_absorption_at_10_per_μm_eV": 5.65, "direct_absorption_at_589_nm_per_μm": 0, "efficiency_of_an_ideal_solar_cell_0.5_μm_thick_by_direct_absorption_percent": 0.0}, "ground_state": {"method": "r²SCAN+U", "program": "dft", "energy_above_hull_meV_per_atom": 38, "magnetic_order": "antiferromagnetic"}, "notes_on_the_results": {"notes": ["Every transition is moved up by 1.19 eV, which makes the least direct gap 4.71 eV, as in HSE06. That is also its band gap.", "The transition across r²SCAN+U's least direct gap is forbidden or nearly so: its Kane energy 2|p|²/m is under 0.01 eV. No transition at that point up to 3.0 eV higher has a mean Kane energy of 1 eV.", "Direct absorption that is under 1 per μm, but can still matter in a thick piece, begins at the least direct gap of 4.71 eV.", "Some polarisation reaches 1 per μm at 4.87 eV, and at 5.21 eV all of them do, a spread of 0.34 eV. By axis, it is first reached at 4.87 eV along a, 5.21 eV along b and 5.11 eV along c.", "Up to 12 eV, the mean ε₂, smoothed by 0.1 eV, has a peak of 1.2 at 7.1 eV.", "The order of its spins splits polarisations that the given structure makes alike, so the spread of the onsets is unsure, and the birefringence may owe something to that order.", "The remaining notes are on the crystal's structure and ground state.", "The crystal lies 38 meV per atom above another structure of this formula, one from the Materials Project in space group Cmcm."]}, "run_times": {"this_property": ["HSE06 single point with band energies (24 atoms, 24 k-points, bands at 4 k-points, spin-polarised): 45 s on 16 vCPUs (AMD EPYC).", "r²SCAN+U single point with independent-particle optics (24 atoms, 144 k-points, 72-point k-mesh for the optics, 176 bands, k·p interpolation between the k-points, spin-polarised): 79 s on 16 vCPUs (AMD EPYC).", "r²SCAN+U single point with independent-particle optics (24 atoms, 144 k-points, 1 k-point for the optics, 58 empty bands, spin-polarised): 86 s on 16 vCPUs (AMD EPYC).", "Together these used 56 vCPU-minutes."]}}